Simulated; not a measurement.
{"formula": "SnW2O8", "space_group": "P2/c", "property": "band gap", "method": {"name": "HSE06, without phonons or spin–orbit coupling, but for the values that name the coupling", "program": "dft"}, "notes": ["The change that spin–orbit coupling makes to the gap is from HSE06 made self-consistent with it.", "Coordinates of k are in the reciprocal axes of the conventional cell."], "values": {"band_gap_eV": 4.29, "gap_type": "indirect", "valence_top_at": "Γ", "conduction_bottom_at": "zone-boundary point k = (0.5, 0, 0)", "least_direct_gap_eV": 4.36, "least_direct_gap_at": "zone-boundary point k = (0.5, 0, 0)", "band_gap_with_spin_orbit_eV": 4.29, "least_direct_gap_with_spin_orbit_eV": 4.36}, "structure": {"cell": {"a": 4.945, "b": 5.819, "c": 10.592, "beta": 117.32}, "sites": [["Sn", "2e", 0, 0.1704, 0.25], ["W", "4g", 0.2228, 0.3216, 0.9844], ["O", "4g", 0.1675, 0.3926, 0.6118], ["O", "4g", 0.2199, 0.157, 0.129], ["O", "4g", 0.2574, 0.0999, 0.8769], ["O", "4g", 0.3194, 0.3963, 0.3948]], "relaxed_in": "r²SCAN", "starting_structure": "a calculated one from the Alexandria database"}, "ground_state": {"method": "r²SCAN", "program": "dft", "energy_above_hull_meV_per_atom": 67, "band_gap_eV": 3.32, "band_gap_with_spin_orbit_eV": 3.31, "magnetic_order": "none"}, "notes_on_the_results": {"on_the_method": {"known_error": "In our tests on 35 oxides of early transition metals to which it gave over 4 eV, HSE06's gap was always wider than the measured one, mostly an edge of absorption, by 1.0 eV on average."}}, "run_times": {"this_property": ["HSE06 single point with band energies (22 atoms, 24 k-points, bands at 5 k-points): 32 s on 16 vCPUs (AMD EPYC).", "HSE06 single point (22 atoms, 18 k-points): 11 s on 16 vCPUs (AMD EPYC).", "HSE06+SOC single point (22 atoms, 18 k-points): 1.8 min on 16 vCPUs (AMD EPYC).", "Together these used 41 vCPU-minutes."]}}